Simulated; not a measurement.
{"formula": "Ba2Cu2O3", "space_group": "C2/m", "property": "Raman spectrum", "method": {"name": "harmonic modes at Γ, from force constants, Born charges and Raman tensors by perturbation theory in r²SCAN, with Placzek's formula for a powder's areas at 532 nm and 300 K, off resonance", "program": "The DFT code, with our own scripts for the modes, their symmetries and their areas", "known_error": "In our tests on 40 insulators, half of 110 measured Raman lines were met within 1.4%, and nine in ten within 7%; the line of largest area was the one that is measured strongest in 8 of 10 crystals (whose spectra we took from memory), and no efficiency was set against a measured one."}, "notes": ["Strongest means of largest area. Widths aren't calculated, and a narrow line may stand taller.", "Only a few kinds of bond are examined in naming a mode's motion, so it may also stretch others.", "The remaining notes are on the crystal's structure and ground state.", "r²SCAN binds monovalent Cu in oxides too weakly against divalent Cu and the metal, by about 0.1 eV for each Cu atom in our test against measurement. So it makes Cu₂O unstable against CuO and Cu, though the real one is stable.", "r²SCAN puts Cu's and Ag's filled d levels too high, so such a compound's gap is typically 0.8 to 1.5 eV too narrow, and can close."], "caution": "Some of these results are doubtful; see the notes after them.", "values": {"lines_allowed_by_symmetry": 9, "strongest_line_cm-1": 252, "strongest_line_percent_of_area": 45, "strongest_line_efficiency_1e-9_per_cm_per_sr": 390, "total_efficiency_1e-9_per_cm_per_sr": 870, "lines": [{"frequency_cm-1": 54, "symmetry": "Ag", "area_percent_of_strongest": 42, "kinetic_energy_and_motion": "Ba 79%, Cu 17%"}, {"frequency_cm-1": 77, "symmetry": "Bg", "area_percent_of_strongest": 17, "kinetic_energy_and_motion": "Ba 86%"}, {"frequency_cm-1": 123, "symmetry": "Ag", "area_percent_of_strongest": "<1", "kinetic_energy_and_motion": "Cu 79%, Ba 20%"}, {"frequency_cm-1": 126, "symmetry": "Bg", "area_percent_of_strongest": 1, "kinetic_energy_and_motion": "Cu 85%; turns Cu₂O₃ groups"}, {"frequency_cm-1": 135, "symmetry": "Ag", "area_percent_of_strongest": 12, "kinetic_energy_and_motion": "Ba 96%"}, {"frequency_cm-1": 250, "symmetry": "Bg", "area_percent_of_strongest": 41, "kinetic_energy_and_motion": "O 91%; bends Cu₂O₃ groups"}, {"frequency_cm-1": 252, "symmetry": "Ag", "area_percent_of_strongest": 100, "kinetic_energy_and_motion": "O 94%; bends Cu₂O₃ groups"}, {"frequency_cm-1": 271, "symmetry": "Ag", "area_percent_of_strongest": 8, "kinetic_energy_and_motion": "Cu 78%, O 18%; stretches Cu–O symmetrically"}, {"frequency_cm-1": 678, "symmetry": "Ag", "area_percent_of_strongest": 2, "kinetic_energy_and_motion": "O 82%, Cu 18%; stretches Cu–O"}], "optical_modes_by_where_symmetry_allows_them": {"Raman": "6Ag + 3Bg", "infrared": "3Au + 6Bu"}, "mean_electronic_permittivity": 4.21}, "structure": {"cell": {"a": 13.34, "b": 4.073, "c": 5.584, "beta": 103.07}, "sites": [["Ba", "4i", 0.3659, 0, 0.7061], ["Cu", "4i", 0.0839, 0, 0.7866], ["O", "2a", 0, 0, 0], ["O", "4i", 0.17, 0, 0.59]], "relaxed_in": "r²SCAN", "starting_structure": "a calculated one from the Alexandria database"}, "ground_state": {"method": "r²SCAN", "program": "dft", "energy_above_hull_meV_per_atom": 41, "magnetic_order": "none"}, "notes_on_the_results": {"notes": ["A spectrum might not resolve the strongest and the line at 250.5 cm⁻¹. As one line, they would have an efficiency of 549 × 10⁻⁹ per cm and steradian, but only vibrations that symmetry makes equal count as one line here.", "In the vibration at 252 cm⁻¹, with the largest move of an atom taken as 0.1 Å, the first-order changes of length include −0.06 to +0.08 Å for Ba–O (2.55 to 2.95 Å long, and changing most at 2.55).", "For the three strongest lines, the sites with at least 15% of the kinetic energy are: O2 (94%) in the Ag line at 252 cm⁻¹; Ba (79%) and Cu (17%) in the Ag line at 54 cm⁻¹; O2 (91%) in the Bg line at 250 cm⁻¹. An element's sites are numbered in the structure's order.", "With a least direct gap of only 2.37 eV in r²SCAN, the Raman strengths are rough, and in our test a gap of 1.2 eV gave ZnO the wrong strongest line. They grow fast as a gap narrows, so any error in the gap shows in them, and a laser of 2.33 eV that is near the real gap, or above it, gives other strengths, by resonance.", "A separate calculation of its harmonic spectrum, by frozen waves, found no imaginary mode at its own wavevectors."]}, "run_times": {"this_property": ["r²SCAN DFPT Γ-point phonons, permittivity and Born charges with their ground state (7 atoms, 120 k-points, further k-points of its own for the field's response): 21 s on 16 vCPUs (AMD EPYC).", "r²SCAN DFPT Raman tensors and χ⁽²⁾ with their ground state (7 atoms, 144 k-points, further k-points of its own for the field's response): 55 s on 16 vCPUs (AMD EPYC).", "Together these used 20 vCPU-minutes."]}}